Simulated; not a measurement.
{"formula": "SnBrCl", "space_group": "Pnma", "property": "surface energy and band edges", "of": {"face": "(1 0 1)", "termination": "2 Br, with Sn at 0.15 Å beneath it as cut"}, "method": {"name": "r²SCAN+rVV10 on a slab, with HSE06 for the band edges that are marked so", "program": "dft", "known_error": "In our tests on ten faces, ionisation energies were on average 0.4 eV off in HSE06 and 0.8 in r²SCAN, and up to 1.1 and 1.7 too low (MgO), and seven faces' affinities 0.3 and 0.4 eV off on average, and up to 0.9 and 1.2; the surface energy is untested."}, "notes": ["The band edges are the crystal's own, and leave out the face's states in the gap.", "Layers, chains or molecules can stay where the learned potential left them, with forces under the limit, so the outer atoms' moves are unsure.", "The cut breaks only long contacts, 3.7 Sn–Cl (3.27 Å) per nm², for the two new faces together.", "The slab is bare and stoichiometric. A learned potential (PET-OMat) chose its cut and starting positions, from which r²SCAN+rVV10 relaxed it, with its middle held. A reconstruction may have been missed.", "The values leave out spin–orbit coupling.", "The remaining notes are on the crystal's structure and ground state.", "The gap of a halide in r²SCAN+rVV10 is typically 25 to 35% too narrow, by our tests."], "values": {"surface_energy_J_per_m2": 0.19, "ionisation_energy_eV": 6.59, "electron_affinity_eV": 3.67, "ionisation_energy_hse06_eV": 6.88, "electron_affinity_hse06_eV": 3.48, "gap_at_face_eV": 2.81, "filled_surface_states_above_valence_top_eV": 0.11, "tensile_surface_stress_averaged_over_directions_N_per_m": -0.1, "outer_atoms_move_out_from_slab_middle_A": {"Br": 0.07}}, "structure": {"cell": {"a": 8.3, "b": 4.18, "c": 9.817}, "sites": [["Sn", "4c", 0.1406, 0.25, 0.162], ["Br", "4c", -0.0038, 0.25, 0.6736], ["Cl", "4c", 0.3489, 0.25, 0.445]], "relaxed_in": "r²SCAN+rVV10", "starting_structure": "a calculated one from the Materials Cloud three-dimensional crystals database, as copied in the data set Massive Atomic Diversity", "slab": {"atoms": 36, "thickness_A": 19.0, "surface_cell": {"a": 4.18, "b": 12.86, "gamma": 90.0}}}, "ground_state": {"method": "r²SCAN+rVV10", "program": "dft", "energy_above_hull_meV_per_atom": 0, "magnetic_order": "none"}, "run_times": {"this_property": ["The learned potential PET-OMat, first guess at the structure, which DFT may not use (12 atoms): 10 s on 4 vCPUs (AMD EPYC).", "The learned potential PET-OMat, screening and relaxations of candidate slabs, 3 runs (at most 128 atoms): from 53 s (1 face) to 6.9 min (14 faces) on 16 vCPUs (AMD EPYC), summing to 8.7 min.", "r²SCAN+rVV10 relaxation in a fixed cell, 6 runs (8 k-points, cell with vacuum): from 16 s (24 atoms, 5 steps) to 24 s (36 atoms, 5 steps) on 16 vCPUs (AMD EPYC), summing to 2.0 min.", "r²SCAN+rVV10 single point, 4 runs (cell with vacuum): from 13 s (24 atoms, 10 k-points) to 17 s (36 atoms, 15 k-points) on 16 vCPUs (AMD EPYC), summing to 59 s.", "r²SCAN+rVV10 single point, 8 runs: from 9 s (12 atoms, 45 k-points) to 46 s (24 atoms, 15 k-points, cell with vacuum) on 4 vCPUs (AMD EPYC), summing to 2.9 min.", "r²SCAN+rVV10 single point with band energies, 3 runs (36 atoms, cell with vacuum): from 29 s (10 k-points, bands at 21 k-points) to 43 s (15 k-points, bands at 26 k-points) on 16 vCPUs (AMD EPYC), summing to 1.8 min.", "r²SCAN+rVV10 single point with band energies, 2 runs (12 atoms, bands at 1 k-point): 8 s (45 k-points) and 9 s (32 k-points) on 4 vCPUs (AMD EPYC).", "HSE06 single point with band energies (12 atoms, 32 k-points, bands at 5 k-points): 24 s on 16 vCPUs (AMD EPYC).", "HSE06 single point, 3 runs (24 atoms, cell with vacuum): from 23 s (3 k-points) to 36 s (6 k-points) on 16 vCPUs (AMD EPYC), summing to 92 s.", "Together these used 4.3 vCPU-hours.", "These runs were for 3 cuts of its faces together."]}}